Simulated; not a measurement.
{"formula": "MnP4O12", "space_group": "P2_1/c", "property": "magnetic ordering temperature, exchange couplings and magnons", "method": {"name": "r²SCAN+U (U = 1.7 eV on Mn) fit to collinear orders' energies, with a classical Monte Carlo", "program": "The DFT code and UppASD 6.0.2", "known_error": "On oxides and fluorides with a U it was mostly too low, and came within a quarter of the measured ordering temperature for 7 of 9 in our first test but only 1 of 11 in a second, where it gave 0.1 to 2 times the measured one, and it was far too high for a ferromagnetic iodide."}, "notes": ["These values belong to the calculated collinear order, which may well not be the real one, and another order would have others.", "The couplings are from the energies of collinear orders, with the relaxed crystal held. 17 runs were made, in cells of up to 68 atoms. The k-meshes have 12 to 24 points.", "The Curie–Weiss temperature is much rougher than an ordering temperature, and can have the wrong sign where couplings compete.", "A coupling's neighbours are the number of such pairs that an atom of its first site has, on average.", "With the same couplings, quantum spins S would have mean-field and Curie–Weiss temperatures (S + 1)/S times as large as these classical ones.", "With a U the couplings and magnons may still be too strong. Classical spins order too low, which can hide that in the temperature.", "The remaining notes are on the crystal's structure and ground state.", "In our tests on oxides, the gap in r²SCAN with a U missed measured ones by 0.5 eV on average, and was about as often too wide as too narrow.", "r²SCAN+U can choose the wrong magnetic order, or give one to a crystal that really has none."], "caution": "The crystal's structure or ground state is in some doubt; see the notes after the results.", "values": {"curie_temperature_K": 15, "mean_field_temperature_K": 24, "curie_weiss_temperature_K": 24, "model_keeps_the_order": true, "magnon_bandwidth_meV": 8.1, "spin_wave_stiffness_meV_Å2": 17, "exchange_stiffness_pJ_per_m": 0.1, "mean_spins_with_what_they_induce_μB": {"Mn": 3.0}, "chief_couplings": [{"pair": "Mn–Mn", "distance_Å": 5.99, "neighbours": 4, "J_meV": 1.43}, {"pair": "Mn–Mn", "distance_Å": 7.0, "neighbours": 2, "J_meV": 0.02}, {"pair": "Mn–Mn", "distance_Å": 7.08, "neighbours": 2, "J_meV": 0.14}, {"pair": "Mn–Mn", "distance_Å": 7.15, "neighbours": 4, "J_meV": 0.02}, {"pair": "Mn–Mn", "distance_Å": 8.28, "neighbours": 2, "J_meV": 0.0}, {"pair": "Mn–Mn", "distance_Å": 8.64, "neighbours": 2, "J_meV": 0.0}]}, "structure": {"cell": {"a": 7, "b": 8.643, "c": 8.283, "beta": 125.56}, "sites": [["Mn", "2a", 0, 0, 0], ["P", "4e", 0.2086, 0.2422, 0.3485], ["P", "4e", 0.4533, 0.0667, 0.7417], ["O", "4e", 0.0201, 0.172, 0.1507], ["O", "4e", 0.1252, 0.1153, 0.892], ["O", "4e", 0.2985, 0.5723, 0.7043], ["O", "4e", 0.2986, 0.1156, 0.5105], ["O", "4e", 0.3588, 0.5737, 0.2665], ["O", "4e", 0.4254, 0.2154, 0.8448]], "relaxed_in": "r²SCAN+U (U = 1.7 eV on Mn)", "starting_structure": "a calculated one from the Alexandria database"}, "ground_state": {"method": "r²SCAN+U", "program": "dft", "energy_above_hull_meV_per_atom": 41, "magnetic_order": "ferromagnetic", "kind_of_order_is_decided_in_this_method": false}, "notes_on_the_results": {"notes": ["They are fitted to E = −Σ J e·e over pairs of unit vectors, so a positive J favours parallel spins. There are 6 couplings, out to 8.6 Å, which take in those of longer bonds. The fit misses the energies by 0.00 meV per spin, where those energies span 6.1 meV per spin.", "All of one atom's couplings add up to: Mn +6.13 meV.", "In the model this order is stable against every small turn, so no spiral, canting or other order lies lower.", "The magnons are from linear spin-wave theory without anisotropy. Their stiffness is the geometric mean of three principal values that run from 4.1 to 36 meV Å².", "The remaining notes are on the crystal's structure and ground state.", "Another structure of this formula, one from the Materials Project in space group Pbcn, lies 10 meV per atom below the crystal.", "The magnetic order is undecided, since the lowest states are too close to rank with confidence."]}, "run_times": {"this_property": ["r²SCAN+U single point, 17 runs (spin-polarised): from 9 s (34 atoms, 24 k-points) to 24 s (68 atoms, 18 k-points) on 16 vCPUs, summing to 4.8 min.", "UppASD, classical Heisenberg Monte Carlo temperature scan with the model's ground state and spin waves (2 spins and 16 couplings per cell, supercells of some thousands of spins): 15 s on 16 vCPUs (Intel Xeon).", "Together these used 80 vCPU-minutes."]}}